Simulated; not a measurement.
{"formula": "AgAlTe2", "space_group": "I-42d", "property": "point defect", "of": {"defect": "Si on Al's site"}, "method": {"name": "HSE06 supercell at one k-point, with the atoms held where r²SCAN+rVV10 left them after a search in PBEsol, and corrected for its size", "program": "VASP 6.6.1, with our DFT code for the band gap and the permittivities, and pydefect 0.10.1 for the correction", "known_error": "Twenty donors' levels were 0.13 eV from measured ones on average, but the eight deeper than 0.1 eV were 0.3 off and the worst 1.2."}, "notes": ["Charges from +1 to −3 were calculated, in a supercell of 48 atoms whose images lie 11.7 Å apart. There, at one mean-value k-point, away from Γ, VASP relaxed 18 defect structures with PBEsol, and then, with r²SCAN+rVV10, the best at each charge that the defect held. A relaxation stops, often at its first step in the second functional, once it is predicted to gain under 4 meV more in the first or 8 meV in the second, and that gain is counted. One that runs out of steps may have up to 50 meV left. The size correction (after Kumagai and Oba) uses a static permittivity of 9.3 to 9.4 by axis.", "Only the nearest neighbours are listed, so longer bonds may be left out.", "The remaining notes are on the crystal's structure and ground state.", "r²SCAN+rVV10 puts Cu's and Ag's filled d levels too high, so such a compound's gap is typically 0.6 to 1.1 eV too narrow, and can close.", "With spin–orbit coupling a gap in r²SCAN+rVV10 is usually too narrow, so it needn't be nearer the real one than the gap without."], "caution": "Some of these results are doubtful; see the notes after them.", "values": {"host_band_gap_eV": 2.12, "stable_charges": [1, -1], "further_charges_may_be_stable": true, "transition_levels": [{"charges": "+1/-1", "above_valence_band_eV": 1.43, "below_conduction_band_eV": 0.69}]}, "structure": {"cell": {"a": 6.344, "c": 12.019}, "sites": [["Ag", "4a", 0, 0, 0], ["Al", "4b", 0, 0, 0.5], ["Te", "8d", 0.2706, 0.25, 0.125]], "relaxed_in": "r²SCAN+rVV10", "starting_structure": "a measured one from the Crystallography Open Database"}, "ground_state": {"method": "r²SCAN+rVV10", "program": "our DFT code", "energy_above_hull_meV_per_atom": 0, "magnetic_order": "none"}, "notes_on_the_results": {"notes": ["VASP then ran HSE06 on four of the defect's structures and on the perfect cell, with the atoms held. Those are the states that were stable in r²SCAN or might become so, and the hybrid hasn't tested any other charge. The valence-band top is the perfect cell's highest level, moved by r²SCAN's step from its k-point to the true top, and the gap of 2.1 eV is HSE06's by our DFT code. These values leave out spin–orbit coupling, which narrows the ground state's gap by 0.16 eV.", "As the Fermi level rises through the gap, the defect's charge goes from +1 to −1. (+1/−1) lies 1.43 eV above the valence-band top and 0.69 eV below the conduction-band bottom. It takes more than one electron at once, but there the charge 0 lies 0.02 eV higher, so near that a negative U isn't shown.", "Counting from the valence-band top, the study from r²SCAN+rVV10's energies, in the same gap, has (+1/−1) at 1.35 eV.", "At a charge of +1, it has 4 Te at 2.56 Å, where Al had 4 Te at 2.62 Å. At a charge of −1, it has 3 Te at 2.70 Å, 2 Ag at 2.75 to 3.11 Å and 1 Al at 3.22 Å, where Al had 4 Te at 2.62 Å, and lies 1.9 Å off the site.", "At a charge of −3 at least one starting structure didn't settle, or rearranged the whole cell, and is left out."]}, "run_times": {"this_property": ["Our DFT code, r²SCAN single point, 2 runs (8 atoms): 4 s (36 k-points) and 7 s (147 k-points) on 4 vCPUs (AMD EPYC).", "Our DFT code, r²SCAN single point with band energies, 3 runs (8 atoms): from 6 s (36 k-points, bands at 3 k-points) to 15 s (36 k-points, bands at 49 k-points) on 4 vCPUs (AMD EPYC), summing to 27 s.", "Our DFT code, HSE06 single point with band energies (8 atoms, 75 k-points, bands at 4 k-points): 1.8 min on 16 vCPUs (AMD EPYC).", "Our DFT code, r²SCAN DFPT Γ-point phonons, permittivity and Born charges with their ground state (8 atoms, 75 k-points, 6×6×6 k-mesh for the density and further k-points of its own for the field's response): 60 s on 16 vCPUs (AMD EPYC).", "pydefect, finite-size charge corrections, 27 runs: 2 to 3 s each on 4 vCPUs (Intel Xeon), summing to 57 s.", "Its runs, timed or not, include those on the perfect crystal, and the semilocal search for the defect's structures."]}}